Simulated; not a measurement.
{"subject": "Diffusion of one Ta adatom on Cu(110) under 1.5% of biaxial compression", "series": ["Adatoms on Cu(110) under 1.5% of biaxial compression, in which the adatom changes", "Ta adatoms on Cu(110), under strain, in which the biaxial strain changes"], "substrate": "The cell has Cu₈₄ and one adatom, in 9.92 × 10.52 Å at 90°, and is 23.1 Å high. It was cut from the fcc crystal (a = 3.561 Å in r²SCAN+rVV10), with close-packed rows along x, and its lowest 36 atoms are held. The clean slab was relaxed in each semilocal method, also from one random shake, which found nothing lower by over 0.02 eV. No other reconstruction was tried, whatever the real face does.", "method": {"r²SCAN+rVV10": "Plane-wave PAW in the DFT code, with a cutoff of 450 eV (the middle of a smooth one), 3 × 3 k-points centred on Γ, Gaussian smearing of 0.15 eV extrapolated to zero, and a dipole correction. Spin is collinear, with a free moment. Each site and saddle is converged to 0.03 eV/Å on DFT's own forces, and each saddle's DFT curvature along its path is negative or nearly zero, unless a doubt says otherwise. Forces had an SCF tolerance of 1e-6 eV an atom, which is looser than the default. Each energy had the default, and the program's search for lower electronic states.", "PBEsol": "Converged in the same way at its own lattice constant (+0.1%), with a cutoff of 420 eV. Its points began at r²SCAN+rVV10's, and it had no search of its own for other sites or paths.", "RPBE": "Converged in the same way at its own lattice constant (+3.2%), with a cutoff of 420 eV. Its points began at r²SCAN+rVV10's, and it had no search of its own for other sites or paths.", "search": "The learned potential PET-MAD-S v1.6.0, corrected to this case's 26 r²SCAN+rVV10 points, proposed the structures. From 6 unlike places it found 3 sites and traced 6 paths between sites, and 2 exchanges with one surface atom, of which DFT followed the lowest if it came within about 0.6 eV of the hops. Every energy here is DFT's, but which sites a saddle joins, and the stability of each point in other directions, rest on that corrected potential.", "left_out": "The energies have no zero-point or thermal part, and no spin–orbit coupling. The cell is neutral, and the surface has no defects but those named."}, "known_errors": ["No measurement on a strained, capped, alloyed or partly covered metal was compared. Against 87 measured barriers on flat faces, mostly of metals, r²SCAN+rVV10's median error is 26% (0.08 eV), more often too high than too low, which misses our mark of 20%. Between cases that share an adatom or a substrate and differ by over 0.1 eV, it has the right order in 169 of 186 pairs, with a mean error of 47% of the mean difference. The measurements have errors too, and those of different laboratories sometimes differ severalfold. On the 67 that all three have, the median errors are 25% in r²SCAN+rVV10, 26% in PBEsol and 19% in RPBE.", "Against 26 measured adsorption energies of metal atoms, nearly all on metals, r²SCAN+rVV10's median error is 26% (0.53 eV; always guessing the measured median gives 15%), and it binds too strongly in 21. That misses our mark of 10%.", "A harder search from other starts, begun on another potential, was made for 24 random cases of this sort. It changed none of 31 barriers by over 0.03 eV, and 2 more had a value in only one of the searches. Rearranged structures are only met by chance, and it met one over 0.1 eV below the usual search's lowest in 1 of those cases. In one its lowest site was 1.6 eV (20%) higher.", "In 15 random cases on flat metals, two more layers with a finer k-mesh and more vacuum changed barriers by a mean of 0.01 eV (2% of their mean size) and at most 0.03 eV, and adsorption energies by a mean of 0.04 eV (1% or less of their mean size) and at most 0.14 eV. In 1 case the larger cell gave no barrier. In one more the two cells' lowest sites were unlike structures, 2.8 eV apart.", "In 11 random cases on flat metals, a wider cell changed barriers by a mean of 0.01 eV (3% of their mean size) and at most 0.07 eV, and adsorption energies by a mean of 0.04 eV (1% of their mean size) and at most 0.11 eV. In one more the two cells' lowest sites were unlike structures, 1.1 eV apart."], "meanings": "An adsorption energy is from the clean slab and the free atom, and is negative where the atom binds. A barrier for hopping is the highest saddle on the lowest route that was found from the adatom's lowest site to a copy of it, less that site's energy. A structure counts as rearranged, and not as a site, if an atom of the slab has left its place, or if the adatom lies over 2 Å below where it would touch the slab from above (by covalent radii). In an exchange the adatom takes a surface atom's place, and that atom becomes the adatom. Its barrier also counts from the lowest site.", "doubts": ["Some of these results are doubtful; see the notes after them."], "energies_eV": {"barrier for hopping, in the easiest direction": {"r²SCAN+rVV10": 0.219, "PBEsol": 0.229, "RPBE": 0.23}, "barrier for hopping, in any other direction": {"r²SCAN+rVV10": 2.363, "PBEsol": 2.659, "RPBE": 2.263}, "barrier for exchange with a surface atom": {"r²SCAN+rVV10": 0.032, "PBEsol": 0.066, "RPBE": 0.033}, "adsorption energy": {"r²SCAN+rVV10": -5.379, "PBEsol": -6.126, "RPBE": -4.678}, "adsorption energy in the rearranged structure": {"r²SCAN+rVV10": -6.033}}, "agreement_between_methods": ["The barrier for hopping spans 0.011 eV among these 3 methods, or 5% of their mean size.", "The adsorption energy spans 1.448 eV among these 3 methods, or 27% of their mean size.", "Of the easiest hop and exchange, exchange is lower in r²SCAN+rVV10, PBEsol and RPBE.", "They agree on the sign of each energy that more than one of them gives."], "routes_in_r²SCAN+rVV10": {"barrier for hopping, in the easiest direction": "The route runs along the close-packed rows. On the corrected potential the route has 4 moves, of 0.5, 1.3, 1.3 and 0.5 Å, and advances by (-2.5, 0.0) Å.", "barrier for hopping, in any other direction": "The route runs across the close-packed rows. On the corrected potential the route has 3 moves, of 2.6, 0.4 and 0.5 Å, and advances by (0.0, -3.5) Å.", "barrier for exchange with a surface atom": "On the corrected potential the Cu atom that is pushed out ends 3.4 Å from where the adatom was, across the close-packed rows."}, "sites_and_saddles_in_r²SCAN+rVV10": {"lowest site": {"nearest_neighbours_A": "2 Cu at 2.47, 1 Cu at 2.48, 1 Cu at 2.50, 2 Cu at 2.66", "height_over_the_clean_slab's_outermost_atom_A": 0.8, "most_displaced_atom_of_the_slab": "Cu, by 1.38 Å, with its neighbours 2 Cu at 2.39, 1 Ta at 2.48, 1 Cu at 2.50 Å", "adatom's_Bader_charge_e": 0.91, "adatom's_Hirshfeld_moment_muB": 0.47, "cell's_moment_muB": 0.6, "change_in_the_work_function_eV": -0.14, "atoms_around_the_adatom_A": "Ta 0.00 0.00 0.00; Cu -1.24 0.50 -2.07; Cu 1.24 0.50 -2.07; Cu 0.00 -2.48 -0.09; Cu 0.00 2.39 -0.74; Cu -2.22 -1.27 -0.73; Cu 2.22 -1.27 -0.73; Cu -2.44 2.14 -0.75; Cu 2.44 2.15 -0.75; Cu 0.00 -1.30 -3.22; Cu -1.25 -3.11 -2.03; Cu 1.25 -3.11 -2.02; Cu 0.00 2.25 -3.31; Cu -3.70 0.40 -1.93; Cu 3.70 0.40 -1.93"}, "saddle of the hop in the easiest direction": {"energy_over_the_lowest_site_eV": 0.219, "nearest_neighbours_A": "2 Cu at 2.44, 1 Cu at 2.46, 1 Cu at 2.62, 1 Cu at 2.65, 1 Cu at 2.76", "height_over_the_clean_slab's_outermost_atom_A": 1.04, "most_displaced_atom_of_the_slab": "Cu, by 0.73 Å", "adatom's_Bader_charge_e": 0.8, "adatom's_Hirshfeld_moment_muB": 0.65, "cell's_moment_muB": 0.6, "change_in_the_work_function_eV": -0.25, "adatom's_rough_share_of_the_motion_along_the_path": 0.34, "atoms_around_the_adatom_A": "Ta 0.00 0.00 0.00; Cu 0.57 2.15 -0.99; Cu 0.55 -2.27 -0.71; Cu -0.71 0.14 -2.35; Cu -1.85 -1.58 -0.97; Cu 1.69 0.11 -2.03; Cu -1.86 1.79 -0.96; Cu 2.93 -1.66 -0.96; Cu 2.99 1.91 -0.99; Cu -3.19 0.12 -2.18; Cu 0.53 -1.63 -3.48; Cu 0.53 1.91 -3.51; Cu -0.75 -3.41 -2.29"}, "saddle of the hop in another direction": {"energy_over_the_lowest_site_eV": 2.363, "place": "a short bridge, on a row", "nearest_neighbours_A": "2 Cu at 2.41", "height_over_the_clean_slab's_outermost_atom_A": 2.0, "most_displaced_atom_of_the_slab": "Cu, by 0.07 Å", "adatom's_Bader_charge_e": 0.47, "adatom's_Hirshfeld_moment_muB": 2.61, "cell's_moment_muB": 2.83, "change_in_the_work_function_eV": -0.52, "adatom's_rough_share_of_the_motion_along_the_path": 0.93, "atoms_around_the_adatom_A": "Ta 0.00 0.00 0.00; Cu 1.31 0.00 -2.03; Cu -1.31 0.00 -2.03; Cu 0.00 1.75 -3.17; Cu 0.00 -1.75 -3.17; Cu 1.24 -3.48 -1.98; Cu 1.24 3.48 -1.98; Cu -1.24 -3.48 -1.98; Cu -1.24 3.48 -1.98; Cu 3.72 0.00 -1.98; Cu -3.73 0.00 -1.98"}, "saddle of the exchange": {"energy_over_the_lowest_site_eV": 0.032, "nearest_neighbours_A": "1 Cu at 2.45, 1 Cu at 2.46, 1 Cu at 2.49, 1 Cu at 2.57, 1 Cu at 2.61, 1 Cu at 2.65", "height_over_the_clean_slab's_outermost_atom_A": 0.67, "most_displaced_atom_of_the_slab": "Cu, by 1.64 Å, with its neighbours 1 Cu at 2.36, 1 Cu at 2.42, 1 Ta at 2.49, 1 Cu at 2.51, 1 Cu at 2.56 Å", "adatom's_Bader_charge_e": 0.91, "adatom's_Hirshfeld_moment_muB": 0.97, "cell's_moment_muB": 1.49, "change_in_the_work_function_eV": -0.05, "adatom's_rough_share_of_the_motion_along_the_path": 0.21, "atoms_around_the_adatom_A": "Ta 0.00 0.00 0.00; Cu 1.25 0.72 -1.97; Cu -1.31 0.72 -1.95; Cu -0.32 -2.46 0.18; Cu -0.03 2.49 -0.62; Cu 2.30 -1.06 -0.62; Cu -2.33 -1.10 -0.62; Cu -0.04 -1.08 -3.06; Cu 2.43 2.37 -0.63; Cu -2.49 2.37 -0.63; Cu 1.18 -2.86 -1.80; Cu -1.29 -2.90 -1.93; Cu -0.03 2.46 -3.18; Cu 2.44 -1.11 -3.14; Cu 3.70 0.63 -1.82; Cu -2.52 -1.10 -3.15"}, "end of the exchange": {"nearest_neighbours_A": "1 Cu at 2.54, 3 Cu at 2.55, 2 Cu at 2.56, 1 Cu at 2.58, 1 Cu at 2.62", "height_over_the_clean_slab's_outermost_atom_A": 0.16, "most_displaced_atom_of_the_slab": "Cu, by 2.62 Å, with its neighbours 1 Cu at 2.40, 1 Cu at 2.41, 1 Cu at 2.45, 1 Cu at 2.54, 1 Ta at 2.55 Å", "place": "in the place of the atom that it pushed out", "adatom's_Bader_charge_e": 1.06, "adatom's_Hirshfeld_moment_muB": 0.0, "change_in_the_work_function_eV": -0.02, "atoms_around_the_adatom_A": "Ta 0.00 0.00 0.00; Cu 2.54 0.00 -0.18; Cu -1.53 -1.75 1.04; Cu 1.26 -1.76 -1.35; Cu -2.55 0.09 -0.11; Cu -1.25 1.77 -1.35; Cu 1.26 1.77 -1.35; Cu -1.26 -1.77 -1.39; Cu 0.00 0.00 -2.62; Cu -0.03 -3.46 -0.09; Cu 0.00 3.46 -0.15; Cu -2.49 0.00 -2.63; Cu 2.49 0.00 -2.66"}}, "clean_surface": {"work_function_eV": {"r²SCAN+rVV10": 4.38, "PBEsol": 4.43, "RPBE": 4.14}, "top_layer's_d_band_centre_from_the_Fermi_level_eV": {"r²SCAN+rVV10": {"Cu": -2.48}}}, "free_atom": {"moment_muB": {"r²SCAN+rVV10": 3.0, "PBEsol": 3.0, "RPBE": 3.0}}, "notes_on_the_results": {"doubts": ["The search met a structure in which the atom has gone beneath the surface, or displaced or reacted with its atoms, and which is 0.65 eV lower in r²SCAN+rVV10. So any barriers are those of a metastable adatom. In r²SCAN+rVV10 that structure is the exchange's end.", "In r²SCAN+rVV10 a path between sites that is lower than the hop leads down into a rearranged structure, on the corrected potential. It wasn't counted as a hop, so the atom may well sink or react before it hops, and no rates are given.", "At the lowest site one of the slab's atoms has moved by 1.4 Å, so the adatom is partly embedded or the surface has buckled under it."]}, "run_times": ["r²SCAN+rVV10 relaxation of a bulk metal in the DFT code (1 atoms): 8 s on 8 vCPUs (AMD EPYC).", "r²SCAN+rVV10 relaxation of a clean slab (84 atoms): 403 s on 16 vCPUs (AMD EPYC).", "search for sites and paths on the learned potential PET-MAD-S v1.6.0 (85 atoms): 489 s on 8 vCPUs (AMD EPYC).", "r²SCAN+rVV10 single points that steer the search in the DFT code, 5 runs (85 atoms): 13 to 22 s each on one H100.", "search for sites and paths on the learned potential PET-MAD-S v1.6.0, corrected to the DFT points so far, 3 runs (85 atoms): 377 to 1,480 s each on 8 vCPUs (AMD EPYC, Intel Xeon).", "r²SCAN+rVV10 points that settle a minimum, and its search for lower states, in the DFT code, 2 runs (85 atoms): 49 to 50 s each on one H100.", "r²SCAN+rVV10 points that settle a saddle, and its search for lower states, in the DFT code, 4 runs (85 atoms): 50 to 74 s each on one H100.", "r²SCAN+rVV10 single point of a clean slab, with the search for lower states, in the DFT code (84 atoms): 498 s on 16 vCPUs (AMD EPYC).", "r²SCAN+rVV10 states of a free atom in the DFT code (1 atoms): 49 s on 8 vCPUs (AMD EPYC).", "r²SCAN+rVV10 single points for the adatom's vibrations in the DFT code, 2 runs (85 atoms): 50 to 54 s each on one H100.", "PBEsol relaxation of a bulk metal in the DFT code (1 atoms): 7 s on 8 vCPUs (AMD EPYC).", "PBEsol relaxation of a clean slab, 2 runs (84 atoms): 37 to 321 s each on 16 vCPUs (AMD EPYC).", "PBEsol single point of a clean slab, with the search for lower states, in the DFT code (84 atoms): 442 s on 16 vCPUs (Intel Xeon).", "PBEsol states of a free atom in the DFT code (1 atoms): 16 s on 8 vCPUs (AMD EPYC).", "PBEsol points that settle a minimum, and its search for lower states, in the DFT code (85 atoms): 32 s on one H100.", "PBEsol points that settle a saddle, and its search for lower states, in the DFT code, 3 runs (85 atoms): 44 to 54 s each on one H100.", "RPBE relaxation of a bulk metal in the DFT code (1 atoms): 6 s on 8 vCPUs (AMD EPYC).", "RPBE relaxation of a clean slab, 2 runs (84 atoms): 31 to 713 s each on 16 vCPUs (AMD EPYC, Intel Xeon).", "RPBE single point of a clean slab, with the search for lower states, in the DFT code (84 atoms): 441 s on 16 vCPUs (Intel Xeon).", "RPBE states of a free atom in the DFT code (1 atoms): 17 s on 8 vCPUs (AMD EPYC).", "RPBE points that settle a minimum, and its search for lower states, in the DFT code (85 atoms): 41 s on one H100.", "RPBE points that settle a saddle, and its search for lower states, in the DFT code, 3 runs (85 atoms): 40 to 76 s each on one H100."]}